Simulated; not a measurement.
{"formula": "La3MnAl3Sn2", "space_group": "P-62m", "property": "magnetic moments under pressure", "method": {"name": "r²SCAN, from cells of slightly less and more volume with the shape and atoms relaxed, at 0 K", "program": "dft", "known_error": "In our tests of r²SCAN on three strongly magnetic metals, the net moment's fall with pressure was within 12% of the measured one in two of them, but three times too small in YFe₂, and in 29 crystals whose d ln m/d ln V was 1 or more, another meta-GGA found no magnetic order in half, and typically differed by a factor of two in the rest."}, "notes": ["The values leave out spin–orbit coupling.", "The remaining notes are on the crystal's structure and ground state.", "r²SCAN can give a metal moments that are too large, or that the real one lacks, and can choose the wrong order."], "values": {"log_moment_slope_with_log_volume": 0.5, "hydrostatic_bulk_modulus_GPa": 63.0}, "structure": {"cell": {"a": 7.556, "c": 4.569}, "sites": [["La", "3f", 0.3968, 0, 0], ["Mn", "1a", 0, 0, 0], ["Al", "3g", 0.7805, 0, 0.5], ["Sn", "2d", "1/3", "2/3", 0.5]], "relaxed_in": "r²SCAN", "starting_structure": "a guess, made by putting other elements into a known structure and scaling its cell"}, "ground_state": {"method": "r²SCAN", "program": "dft", "energy_above_hull_meV_per_atom": 61, "magnetic_order": "antiferromagnetic"}, "notes_on_the_results": {"notes": ["With 2% less and more volume (steps of 0.02 in ln V), and the shape and atoms relaxed, in the same magnetic order, the pressure changes by +1.31 and −1.21 GPa, which is a bulk modulus of 63.0 GPa. Each 1% of volume changes a by 0.40% and c by 0.20%.", "The integral of the spin density's size, which is 0.54 μB per atom, changes by −1.02% when squeezed and by +0.97% when stretched, so d ln m/d ln V is 0.50."]}, "run_times": {"this_property": ["r²SCAN relaxation in a fixed cell, 5 runs (18 atoms, 294 k-points, spin-polarised): from 35 s (3 steps) to 63 s (2 steps) on 16 vCPUs, summing to 3.9 min."]}}